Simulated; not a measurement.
{"formula": "Ti2BiS", "space_group": "R3m", "property": "orbital make-up of the electronic states", "method": {"name": "r²SCAN, with Löwdin's projections of the states", "program": "our DFT code", "known_error": "In our tests on 61 crystals, our DFT code and VASP agreed within 0.05 eV on a centre and 1 point on a share nine times in ten, but another choice of orbitals often changes a share by 10 to 60% of itself, and typically moves a centre by 0.1 eV, or by 0.3 for an early metal's d and 0.7 for a metal's p."}, "notes": ["Our DFT code projects the states on free atoms' orbitals, made orthogonal by Löwdin's method, and our own script averages over energy, so counts and shares are approximate.", "A shell's centre is the mean energy of the middle 80% of its filled states, over all its element's atoms, and its marks are the means around their 10% and 90% points. Its count includes its share of the bonds, so a formally empty shell has one too.", "Energies are from the Fermi level, and states are counted down to −17 eV. A shell may have gaps between its marks, so its centre is a mean and needn't be a level. Weight in a distant band can pull a mark far out, and the centre too.", "Densities of states are of both spins, and are converged to about 5%, except beside narrow peaks and in dips. Those at the Fermi level are averaged over about 0.1 eV, so beside a steep edge they take in its tail.", "The rest of the states lies in shells that aren't named, such as most elements' outer s, or in no orbital, as between the atoms. Most metals' empty p shells aren't projected on, so their neighbours' counts and shares take in part of that weight.", "These states are calculated without spin–orbit coupling, which would split Bi 6p."], "values": {"filled_shells": {"Ti 3d": {"electrons_per_atom": 3.1, "centre_eV": -2.34, "lower_mark_eV": -7.1, "upper_mark_eV": -0.3}, "Bi 6s": {"electrons_per_atom": 1.7, "centre_eV": -11.59, "lower_mark_eV": -12.7, "upper_mark_eV": -8.7}, "Bi 6p": {"electrons_per_atom": 3.6, "centre_eV": -3.23, "lower_mark_eV": -6.0, "upper_mark_eV": -1.1}, "S 3p": {"electrons_per_atom": 4.5, "centre_eV": -6.35, "lower_mark_eV": -7.4, "upper_mark_eV": -5.0}}, "states_at_the_fermi_level_per_eV_per_atom": 0.76, "mean_states_per_eV_per_atom_in_ranges_from_the_fermi_level": {"−1.5 to 0 eV": 0.61, "−0.3 to 0 eV": 0.66, "0 to 0.3 eV": 0.86, "0 to 1.5 eV": 1.27}, "shares_at_the_fermi_level_percent": {"Ti 3d": 86, "Bi 6p": 5, "S 3p": 2, "Bi 6s": 1, "the rest": 6}, "states_at_the_fermi_level_per_eV_per_atom_of_its_element": {"Ti 3d": 1.31, "Bi 6s": 0.028, "Bi 6p": 0.16, "S 3p": 0.049}}, "structure": {"cell": {"a": 3.605, "c": 19.785}, "sites": [["Ti", "3a", 0, 0, 0], ["Ti", "3a", 0, 0, 0.21], ["Bi", "3a", 0, 0, 0.437], ["S", "3a", 0, 0, 0.606]], "relaxed_in": "r²SCAN", "starting_structure": "a calculated one from the Alexandria database"}, "ground_state": {"method": "r²SCAN", "program": "our DFT code", "energy_above_hull_meV_per_atom": 107, "magnetic_order": "none"}, "notes_on_the_results": {"notes": ["Within 1.5 eV of the Fermi level the density of states, per eV and atom and averaged over about 0.1 eV, is highest (1.97) at +0.85 eV. Within 1.5 eV of the Fermi level it is lowest (0.23) at −0.50 eV."]}, "run_times": {"this_property": ["Our DFT code, r²SCAN single point with density of states (4 atoms, 12×12×12 k-mesh, 21×21×21 k-mesh for the density of states): 34 s on 16 vCPUs (Intel Xeon)."]}}